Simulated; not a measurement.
{"formula": "C13H13NO3S", "space_group": "P2_1", "property": "band gap", "method": {"name": "HSE06, without phonons or spin–orbit coupling, but for the values that name the coupling", "program": "dft", "known_error": "In our tests on crystals of molecules or rare-gas atoms, HSE06's gap was 2 to 4.6 eV narrower than our G₀W₀'s and 3.8 narrower than one measured band gap, though 0.3 above one edge of absorption."}, "notes": ["HSE06's band edges were sought on its k-mesh, at points where the ground state's bands lie at or near their edges, and where its own levels pointed to a narrower gap. So a place that symmetry doesn't fix is usually taken from those bands, and is only rough.", "Coordinates of k are in the reciprocal axes of the conventional cell."], "structure": {"cell": {"a": 5.316, "b": 7.881, "c": 14.201, "beta": 94.62}, "sites": [["C", "2a", 0.0655, 0.0021, 0.2244], ["C", "2a", 0.0889, 0.853, 0.1738], ["C", "2a", 0.0742, 0.2182, 0.8133], ["C", "2a", 0.1234, 0.5184, 0.7139], ["C", "2a", 0.1685, 0.8841, 0.5284], ["C", "2a", 0.1872, 0, 0.6026], ["C", "2a", 0.2619, 0.2343, 0.7505], ["C", "2a", 0.2871, 0.3843, 0.7009], ["C", "2a", 0.3575, 0.7649, 0.5186], ["C", "2a", 0.3465, 0.1754, 0.0201], ["C", "2a", 0.3979, 0.9951, 0.6672], ["C", "2a", 0.4119, 0.376, 0.3412], ["C", "2a", 0.4332, 0.2617, 0.4157], ["H", "2a", 0.0033, 0.8877, 0.4784], ["H", "2a", 0.0387, 0.0916, 0.6104], ["H", "2a", 0.1459, 0.6368, 0.6767], ["H", "2a", 0.1917, 0.1071, 0.2145], ["H", "2a", 0.2302, 0.8398, 0.1235], ["H", "2a", 0.1795, 0.1909, 0.0588], ["H", "2a", 0.2498, 0.3757, 0.2898], ["H", "2a", 0.2852, 0.1691, 0.4227], ["H", "2a", 0.3435, 0.6742, 0.461], ["H", "2a", 0.3815, 0.2931, 0.9828], ["H", "2a", 0.4358, 0.3948, 0.6531], ["H", "2a", 0.4655, 0.0062, 0.9207], ["H", "2a", 0.4899, 0.6482, 0.9308], ["O", "2a", 0.0697, 0.885, 0.8242], ["O", "2a", 0.1559, 0.5556, 0.0615], ["O", "2a", 0.4329, 0.1044, 0.7429], ["N", "2a", 0.3091, 0.031, 0.9555], ["S", "2a", 0.0568, 0.0328, 0.883]], "relaxed_in": "r²SCAN+rVV10", "starting_structure": "a measured one from the Crystallography Open Database"}, "values": {"band_gap_eV": 4.6, "gap_type": "indirect, but nearly direct", "valence_top_at": "Γ", "conduction_bottom_at": "near k = (0.5, 0.25, −0.5)", "least_direct_gap_eV": 4.61, "least_direct_gap_at": "zone-boundary point k = (0, 0, 0.5)", "band_gap_with_spin_orbit_eV": 4.6}, "ground_state": {"method": "r²SCAN+rVV10", "program": "dft", "energy_above_hull_meV_per_atom": 233, "band_gap_eV": 3.78, "magnetic_order": "none"}, "notes_on_the_results": {"notes": ["Spin–orbit coupling doesn't change the gap in r²SCAN on this structure, and so is taken not to change HSE06's."]}, "run_times": {"this_property": ["HSE06 single point with band energies (62 atoms, 18 k-points, bands at 7 k-points): 49 s on 32 vCPUs (Intel Xeon).", "r²SCAN single point, 2 runs (62 atoms): 15 s (20 k-points) and 24 s (72 k-points) on 16 vCPUs (Intel Xeon).", "r²SCAN single point with band energies, 2 runs (62 atoms, 20 k-points): 22 s (bands at 20 k-points) and 90 s (bands at 56 k-points) on 16 vCPUs (Intel Xeon).", "r²SCAN+SOC single point with band energies (62 atoms, 20 k-points, with a search for the band edges over many further k-points): 3.6 min on 16 vCPUs (Intel Xeon).", "Together these used 2.1 vCPU-hours.", "Of these, the runs added for a study of the band edges with spin–orbit coupling (methods run: r²SCAN, r²SCAN+SOC) used 99 vCPU-minutes.", "A calculation may also rest on runs that weren't added for it."]}}